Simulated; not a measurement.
{"material": "perovskite BaTiO₃ with 4 Na for Ba and 4 Ta for Ti in 8 formula units, with its cations in a quasi-random order, stress-free", "wanted": "its permittivity, soft modes and gap, as a capacitor's dielectric", "series": ["perovskite ATiO₃ with 4 Na for A and 4 Ta for Ti in 8 formula units, with its cations in a quasi-random order, stress-free: A changes", "perovskite BaTiO₃ with 4 M for Ba and 4 Ta for Ti in 8 formula units, with its cations in a quasi-random order, stress-free: M changes", "perovskite BaTiO₃ with n times 1 Na for Ba and 1 Ta for Ti, with its cations in a quasi-random order, stress-free: the share changes", "perovskite BaTiO₃ with 4 Na for Ba and 4 M for Ti in 8 formula units, with its cations in a quasi-random order, stress-free: M changes", "perovskite BaTiO₃ with 4 Na for Ba in 8 formula units, made neutral, with its cations in a quasi-random order, stress-free: what makes it neutral changes"], "method": "Plane-wave PAW DFT in VASP 6.6.1 (a patched build, r10), at 0 K and without spin, in a neutral periodic cell, Ba₄Na₄Ti₄Ta₄O₂₄. It has a cutoff of 600 eV, mostly the GW potentials, a correction for Pulay stress, and 8 k-points, moved a quarter of a step off Γ. Its cations' order is the one in that cell whose pair correlations are nearest to a random alloy's. The learned potential PET-MAD searched for distortions from 34 shaken starts, and PBEsol relaxed its lowest 3 minima and went on from the lowest. As the cell repeats, its added Na and Ta atoms form an endless network of sites under 4 Å apart. Each functional relaxed the atoms and the lattice itself, and went on downhill wherever a vibration at Γ was unstable, alone or with a strain, whose stiffness was taken from the learned potential. So only distortions with this cell's period were tried. Force constants are by central differences: along all 117 directions in PBEsol, and along the soft and polar ones (28 in r²SCAN+rVV10 and 28 in the LDA) in the others, with PBEsol's between the rest. Optical permittivities and Born charges are by perturbation theory, which VASP doesn't have for meta-GGAs. So each permittivity that is labelled r²SCAN+rVV10 has that functional's structure and forces, but PBEsol's optical part and Born charges on that structure. For fields of 1 MV/cm, the atoms are relaxed at fixed strain under the field's forces on their zero-field Born charges, with the symmetry that the field leaves. Gaps are on a finer mesh through Γ. A hybrid's is for the r²SCAN+rVV10 structure, as PBEsol's gap there plus the hybrid's change from it on a coarse mesh. The dielectric-dependent hybrid is PBE0 with its share of exact exchange set to 1 over PBEsol's mean optical permittivity there. In r²SCAN+rVV10 the force on an atom of Na has a numerical ripple as it crosses the real-space grid. That was measured by sliding the whole crystal rigidly, at one k-point, and taken off the force constants, though some of it remains in the structure and in the values in a field. ", "definitions": "Permittivities are relative and at fixed strain, for one domain with classical ions at 0 K, and have no part from moving walls, hopping defects or carriers. a, b and c are the conventional axes of the ideal perovskite structure, as this cell deforms them. Where it shears them, values along a, b and c are along the three perpendicular directions that lie nearest to them. A mean is a third of the trace. A numerical range is for every force constant being 0.1 eV/Å² stiffer or softer, and a permittivity is given as over a value where a direction that carries a dipole is too flat to resolve. The permittivity between two fields is the change in electric displacement over the change in field, each applied to the relaxed cell. An axis's soft mode is the lowest transverse vibration that gives at least a tenth of the ions' permittivity along it, or else the one that gives most. Where several give about a tenth, a slight change in the forces can change which that is. A negative frequency is an imaginary one. A polar distortion is one that allows a polarisation which the ions on their ideal sites wouldn't, and may be only a dopant's off-centring. Shifts are from the nearest ideal sites, less the anions' mean shift. Their polarisation has no part from the electrons, and includes that of the atoms that move around a dopant or vacancy, which isn't ferroelectricity. Space groups hold within 0.012 Å, and coordinations are Hoppe's effective ones. A cell's framework is the bonds of the cations on Ti's sites, up to 1.3 times each one's mean length. The cell counts as its phase while it keeps most of the ideal framework's bonds, gains few others, and keeps roughly its shape, so it may be tilted, distorted, or rebuilt around a dopant.", "known_errors": ["Against measurements, where the first method is judged by marks that were set beforehand. In these checks alone, a cell with any polar distortion counts as having a 1/ε of 0, since none of the measured crystals is ferroelectric.", "1/ε of titanates and KTaO₃ at room temperature, in r²SCAN+rVV10, PBEsol and the LDA: 5 values are off by a mean 46%, 61% and 32%, or with signs −43%, −61% and −12% (mark 20%). That misses. Scored again afterwards, with each polar cell's own permittivity: 5 values are off by a mean 36%, 42% and 32%, or with signs −33%, −41% and −12%.", "1/ε of rutile, titanates and BaZrO₃ under 50 K, in r²SCAN+rVV10, PBEsol and the LDA: 6 values are off by a mean 32%, 49% and 31%, or with signs −27%, −49% and −2.7% (mark 20%). That misses.", "1/ε between undoped oxides or their axes, in r²SCAN+rVV10, PBEsol and the LDA: 20 changes are off by 23%, 24% and 26% of their mean size (mark 50%); the sign is right in 20, 20 and 20 of 20 (mark 80%). That passes. Scored again afterwards, with each polar cell's own permittivity: 20 changes are off by 24%, 26% and 26% of their mean size; the sign is right in 20, 19 and 20 of 20.", "1/ε with doping or alloying, in rutile, perovskites and MgO, where Al in rutile has only a sign, in r²SCAN+rVV10, PBEsol and the LDA: 7 changes are off by 132%, 122% and 136% of their mean size (mark 50%); the sign is right in 8, 5 and 7 of 10 (mark 80%). That misses. Scored again afterwards, with each polar cell's own permittivity: 7 changes are off by 62%, 72% and 63% of their mean size; the sign is right in 8, 6 and 7 of 10.", "Whether a crystal, alloy or strained film is ferroelectric when cold, in r²SCAN+rVV10, PBEsol and the LDA: it's right in 17, 15 and 17 of 19 (mark 80%). That passes.", "SrTiO₃'s permittivity between ±1 MV/cm at room temperature, from a fit that is probably extrapolated, and which of two directions in rutile a field lowers more, in r²SCAN+rVV10, PBEsol and the LDA: 1 value is off by 39%, 54% and 17%, or with signs 39%, 54% and 17% (mark 30%); the sign is right in 1, 1 and 1 of 1 (mark 100%). That misses.", "Undoped oxides' soft modes at room temperature, in r²SCAN+rVV10, PBEsol and the LDA: 11 values are off by a mean 17%, 27% and 15%, or with signs −14%, −27% and −9% (mark 15%). That misses.", "Undoped oxides' lattice constants at room temperature, in r²SCAN+rVV10, PBEsol and the LDA: 12 values are off by a mean 0.2%, 0.3% and 1.2%, or with signs −0.2%, −0.3% and −1.2% (mark 0.5%). That passes.", "Undoped oxides' optical permittivity, which for the first method is PBEsol's on its structure, in r²SCAN+rVV10, PBEsol and the LDA: 7 values are off by a mean 15%, 16% and 15%, or with signs 15%, 16% and 15% (mark 10%). That misses.", "Undoped oxides' gaps, mostly optical ones, in HSE06, the dielectric-dependent hybrid, r²SCAN+rVV10, PBEsol and the LDA: 18 values are off by a mean 8%, 6%, 29%, 42% and 40%, or with signs −2.6%, 3.0%, −29%, −42% and −40% (mark 10%); 11 changes are off by 38%, 20%, 38%, 48% and 43% of their mean size (mark 50%); the sign is right in 10, 11, 10, 9 and 10 of 11 (mark 80%). That passes.", "A ferroelectric cell's permittivity is that of one frozen domain. So a dopant or strain that makes it more polar can lower it here, and yet raise it at room temperature, by bringing the Curie point nearer. No such permittivity has a check against measurements.", "A finer k-mesh moved a soft mode's force constant by up to 0.1 eV/Å² in rutile, anatase and SrTiO₃, which is about 3% of a permittivity of 100, and 30% of one of 1,000. Equivalent axes can differ by as much. Four cases were repeated whole on finer meshes, which moved their gaps by under 1%.", "In the first 63 repeats in Quantum ESPRESSO, with other potentials, PBEsol's 1/ε differed by a median 3%. Soft crystals differed more: KTaO₃'s permittivity was about 330 here and 2,500 there, and BaO's 109 and 75.", "A doped cell is one arrangement, and not an average over them. So the arrangement, and the cell's shape, can decide the sign of a change, and of a trend with the share.", "The learned potential slightly favours polar forms. Of the first 135 cells that were searched again from another seed, two ended lower, by 1 and 4 meV per formula unit. "], "doubts": ["Some of these results are doubtful; see the notes after them."], "static_permittivity_along_a_b_c": {"r²SCAN+rVV10": [129, 129, 126], "PBEsol": [109, 109, 126], "LDA": [96.0, 96.0, 123]}, "mean_static_permittivity": {"r²SCAN+rVV10": 128, "PBEsol": 115, "LDA": 105}, "principal_static_permittivities": {"r²SCAN+rVV10": [105, 134, 146], "PBEsol": [94.4, 121, 128], "LDA": [79.8, 107, 128]}, "optical_permittivity_along_a_b_c": {"PBEsol on the r²SCAN+rVV10 structure": [5.48, 5.48, 5.59], "PBEsol": [5.47, 5.47, 5.58], "LDA": [5.54, 5.54, 5.66]}, "along c (the most polarisable axis in PBEsol)": {"static_permittivity's_numerical_range": {"r²SCAN+rVV10": [111, 151], "PBEsol": [113, 148], "LDA": [105, 159]}, "permittivity_between_fields_of_±1_MV_per_cm": {"r²SCAN+rVV10": 115, "PBEsol": 113, "LDA": 192}, "polarisation_gained_in_each_field_uC_per_cm2": {"r²SCAN+rVV10": [11.95, 8.25], "PBEsol": [11.51, 8.39], "LDA": [9.67, 24.08]}, "energy_stored_in_each_field_J_per_cm3": {"r²SCAN+rVV10": [5.51, 3.74], "PBEsol": [5.42, 3.84], "LDA": [4.53, 8.19]}}, "soft_mode_along_a_b_c_per_cm": {"r²SCAN+rVV10": [52, 52, 57], "PBEsol": [62, 62, 60], "LDA": [54, 54, 55]}, "its_share_of_the_ions'_permittivity": {"r²SCAN+rVV10": [0.2, 0.2, 0.29], "PBEsol": [0.16, 0.16, 0.28], "LDA": [0.13, 0.13, 0.38]}, "the_cell's_lowest_and_highest_optical_vibration_per_cm": {"PBEsol": [60, 909]}, "gap_eV": {"r²SCAN+rVV10": 2.45, "PBEsol": 2.01, "LDA": 1.98, "HSE06": 3.49, "dielectric-dependent hybrid": 3.63}, "dielectric-dependent_hybrid's_share_of_exact_exchange": 0.181, "space_group": {"r²SCAN+rVV10": "Cc, whose arrangement is itself polar", "PBEsol": "Cc, whose arrangement is itself polar", "LDA": "Cc, whose arrangement is itself polar"}, "a_b_c_A": {"r²SCAN+rVV10": [3.981, 3.981, 3.96], "PBEsol": [3.98, 3.98, 3.96], "LDA": [3.947, 3.947, 3.927]}, "angles_deg": {"r²SCAN+rVV10": [89.9, 89.9, 89.8], "PBEsol": [89.9, 89.9, 89.8], "LDA": [89.9, 89.9, 89.8]}, "volume_per_formula_unit_A3": {"r²SCAN+rVV10": 62.77, "PBEsol": 62.71, "LDA": 61.17}, "mean_polar_shift_of_Ti_along_a_b_c_A": {"r²SCAN+rVV10": [-0.069, -0.069, 0.04], "PBEsol": [-0.076, -0.076, 0.039], "LDA": [-0.075, -0.075, 0.039]}, "polarisation_of_the_ions'_shifts_by_formal_charges_uC_per_cm2": {"r²SCAN+rVV10": 12.1, "PBEsol": 12.8, "LDA": 14.0}, "mean_angle_at_the_anions_that_join_octahedra_deg": {"r²SCAN+rVV10": 175.1, "PBEsol": 175.0, "LDA": 174.7}, "what_explains_them_in_r²SCAN+rVV10": {"by_element": {"Ba": {"mean_bond_A": 2.809, "shortest_bond_A": 2.741, "coordination": 11.9, "largest_shift_A": 0.08, "mean_PBEsol_born_charge_along_a_b_c_e": [2.69, 2.69, 2.71]}, "Na": {"mean_bond_A": 2.755, "shortest_bond_A": 2.489, "coordination": 10.6, "largest_shift_A": 0.32, "mean_PBEsol_born_charge_along_a_b_c_e": [1.18, 1.18, 1.16]}, "Ti": {"mean_bond_A": 1.944, "shortest_bond_A": 1.783, "coordination": 5.2, "largest_shift_A": 0.19, "mean_PBEsol_born_charge_along_a_b_c_e": [6.33, 6.33, 6.63]}, "Ta": {"mean_bond_A": 1.981, "shortest_bond_A": 1.911, "coordination": 5.9, "largest_shift_A": 0.11, "mean_PBEsol_born_charge_along_a_b_c_e": [8.06, 8.06, 8.2]}, "O": {"largest_shift_A": 0.07, "mean_PBEsol_born_charge_along_a_b_c_e": [-3.04, -3.04, -3.12]}}, "framework's_bonds": {"ideal": 48, "lost": 0, "new": 0}, "valence_edge": {"over_the_mean_potential_at_the_oxygen_cores_eV": 122.34, "elements'_shares": {"O": 0.99}}, "conduction_edge": {"over_the_mean_potential_at_the_oxygen_cores_eV": 124.79, "elements'_shares": {"Ta": 0.55, "Ti": 0.4}}}, "changes": {"from": "perovskite BaTiO₃, stress-free", "1000 over the mean static permittivity": {"r²SCAN+rVV10": -12.7, "PBEsol": -9.2, "LDA": -1.7, "methods_agree_on_the_sign": "yes"}, "the permittivity between fields of ±1 MV/cm along the most polarisable axis": {"r²SCAN+rVV10": 61.6, "PBEsol": 46.6, "LDA": -67.0, "methods_agree_on_the_sign": "no"}, "the gap, in eV": {"r²SCAN+rVV10": -0.3, "PBEsol": -0.31, "LDA": -0.15, "HSE06": -0.38, "dielectric-dependent hybrid": -0.25, "methods_agree_on_the_sign": "yes"}}, "r²SCAN+rVV10_structure": {"cell_A": [[7.963, 0.011, 0.007], [0.011, 7.963, 0.007], [0.007, 0.007, 7.921]], "fractional_positions": {"Ba": "0.0061 0.0056 0.0007; 0.0056 0.0061 0.5007; 0.0058 0.4934 0.0004; 0.4934 0.0058 0.5004", "Na": "0.0118 0.4769 0.5041; 0.4769 0.0118 0.0041; 0.4810 0.4702 0.0047; 0.4702 0.4810 0.5047", "Ti": "0.2426 0.2565 0.2616; 0.2565 0.2426 0.7616; 0.2492 0.7303 0.7456; 0.7303 0.2492 0.2456", "Ta": "0.2571 0.7454 0.2467; 0.7454 0.2571 0.7467; 0.7483 0.7411 0.2531; 0.7411 0.7483 0.7531", "O": "0.2550 0.2552 0.9941; 0.0116 0.2529 0.2485; 0.2548 0.9989 0.2475; 0.2552 0.2550 0.4941; 0.9989 0.2548 0.7475; 0.2529 0.0116 0.7485; 0.2506 0.7504 0.9989; 0.0029 0.7488 0.2505; 0.2597 0.5014 0.2463; 0.2544 0.7522 0.4989; 0.0007 0.7544 0.7508; 0.2498 0.5064 0.7460; 0.7522 0.2544 0.9989; 0.5064 0.2498 0.2460; 0.7544 0.0007 0.2508; 0.7504 0.2506 0.4989; 0.5014 0.2597 0.7463; 0.7488 0.0029 0.7505; 0.7561 0.7515 0.0012; 0.5043 0.7528 0.2505; 0.7530 0.5011 0.2498; 0.7515 0.7561 0.5012; 0.5011 0.7530 0.7498; 0.7528 0.5043 0.7505"}}, "notes_on_the_results": {"doubts": ["In the LDA a vibration that carries a dipole is so soft that the static permittivity along c (the most polarisable axis in PBEsol) is uncertain by more than 20%.", "In the LDA a field of 1 MV/cm seems to switch the cell to another polarisation or form, which may even lie slightly lower, so the permittivity between the fields includes that jump, and may not be reversible.", "In r²SCAN+rVV10, PBEsol and the LDA the cell is polar, so its permittivity may be a frozen ferroelectric's, and far from that at room temperature."]}, "run_times": ["a search with the learned potential PET-MAD, 3 runs (20 to 40 atoms): 81 to 272 s each on 16 vCPUs (AMD EPYC).", "PBEsol relaxation in VASP, 4 runs (40 atoms): 367 to 516 s each on 32 vCPUs (AMD EPYC, Intel Xeon).", "PBEsol forces on displaced atoms in VASP, 7 runs (40 atoms): 1,678 to 2,573 s each on 32 vCPUs (AMD EPYC).", "r²SCAN+rVV10 relaxation in VASP, 2 runs (40 atoms): 748 to 1,549 s each on 32 vCPUs (AMD EPYC).", "PBEsol permittivity and Born charges by perturbation theory in VASP, 2 runs (40 atoms): 1,320 to 2,922 s each on 32 vCPUs (AMD EPYC).", "r²SCAN+rVV10 forces on displaced atoms in VASP, 7 runs (40 atoms): 642 to 1,621 s each on 32 vCPUs (AMD EPYC).", "r²SCAN+rVV10 forces on a crystal that slides across the grid in VASP, 6 runs (20 to 40 atoms): 260 to 2,492 s each on 16 vCPUs (AMD EPYC).", "r²SCAN+rVV10 relaxation under constant forces in VASP, 6 runs (40 atoms): 708 to 3,236 s each on 32 vCPUs (AMD EPYC).", "r²SCAN+rVV10 levels on a fine mesh in VASP (40 atoms): 1,354 s on 32 vCPUs (AMD EPYC).", "PBEsol relaxation under constant forces in VASP, 2 runs (40 atoms): 356 to 651 s each on 32 vCPUs (AMD EPYC, Intel Xeon).", "PBEsol levels on a fine mesh in VASP, 2 runs (40 atoms): 596 to 1,257 s each on 32 vCPUs (AMD EPYC).", "LDA relaxation in VASP (40 atoms): 495 s on 32 vCPUs (AMD EPYC).", "LDA forces on displaced atoms in VASP, 3 runs (40 atoms): 330 to 1,751 s each on 32 vCPUs (AMD EPYC).", "LDA permittivity and Born charges by perturbation theory in VASP (40 atoms): 2,613 s on 32 vCPUs (AMD EPYC).", "LDA relaxation under constant forces in VASP, 3 runs (40 atoms): 385 to 1,253 s each on 32 vCPUs (AMD EPYC, Intel Xeon).", "LDA levels on a fine mesh in VASP (40 atoms): 523 s on 32 vCPUs (AMD EPYC).", "HSE06 single point in VASP, 3 runs (20 to 40 atoms): 410 to 2,788 s each on 32 vCPUs (AMD EPYC).", "dielectric-dependent hybrid single point in VASP (40 atoms): 1,604 s on 32 vCPUs (Intel Xeon).", "PBEsol relaxation in VASP, 7 runs (20 atoms): 74 to 265 s each on 16 vCPUs (AMD EPYC, Intel Xeon).", "PBEsol forces on displaced atoms in VASP, 4 runs (20 atoms): 404 to 845 s each on 16 vCPUs (AMD EPYC, Intel Xeon).", "r²SCAN+rVV10 relaxation in VASP, 2 runs (20 atoms): 628 to 1,005 s each on 16 vCPUs (AMD EPYC).", "PBEsol permittivity and Born charges by perturbation theory in VASP, 2 runs (20 atoms): 524 to 1,120 s each on 16 vCPUs (AMD EPYC, Intel Xeon).", "r²SCAN+rVV10 forces on displaced atoms in VASP, 5 runs (20 atoms): 590 to 859 s each on 16 vCPUs (AMD EPYC).", "LDA relaxation in VASP, 2 runs (20 atoms): 160 to 174 s each on 16 vCPUs (AMD EPYC, Intel Xeon).", "LDA forces on displaced atoms in VASP, 2 runs (20 atoms): 421 to 547 s each on 16 vCPUs (AMD EPYC).", "PBEsol levels on a fine mesh in VASP, 2 runs (20 atoms): 158 to 291 s each on 16 vCPUs (AMD EPYC)."]}